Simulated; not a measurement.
{"series": "Core levels after adsorption of compounds of Al on hydroxylated MgO(111), with 13.1 bridging OH per nm²", "what_changes": "the ligands", "about": "These values are gathered from the members' own records, and the series may have further members that aren't given here. A pair of members is compared in the methods that have both. The methods disagree on it if two put it in opposite orders, each by more than any stated margin, and it's otherwise too close to tell if one is within that margin. Signs are counted likewise. A percentage is null where the mean size is within the margin. Agreement between methods doesn't show that they're right.", "quantities": [{"quantity": "Al 2p3/2 binding energy from the clean face's vacuum level, in eV", "methods_and_checks": ["Plane-wave PAW DFT in VASP 6.6.1, as the difference of total energies with and without a core hole, corrected on a surface for the hole's periodic images. Each functional takes the same structure, which r²SCAN+rVV10 in our DFT code relaxed, mostly from a learned potential's proposal. Each element's binding energies are tied to one measured line, so the functionals' agreement on their size shows little, and it's their changes between members that test them. The runs have a frozen core, and on our test molecules r²SCAN's 2p shifts of Al, Si, P and S were on average 6 to 7% larger than all-electron PySCF's, by up to 0.6 eV, and some metals' were off by as large a share or more. A small shift whose initial- and final-state parts nearly cancel can be off by a larger one. A member with unlike atoms of an element gives the sort that its note names. Unless the quantity names an element, that atom can be of another element from one member to the next, as the one that binds comes first. Outside metals each face has its own zero, its vacuum level, so a change of binding energy between faces includes that of their potentials, and spectra wouldn't show it as it stands. Members can differ in their site and coverage, and their own records have the known errors."], "members": [{"member": "AlCl3", "note": "2p3/2 of Al in AlCl3, bonded to 3 Cl, and to 3 O of the surface; its sort is unchecked against measurements", "r²SCAN": 77.27, "HSE06": 77.15, "PBEsol": 77.0}, {"member": "AlMe2Cl", "note": "2p3/2 of Al in AlMe2Cl, bonded to 2 C and Cl, and to O of the surface; its sort is unchecked against measurements", "r²SCAN": 76.5, "HSE06": 76.41, "PBEsol": 76.39}, {"member": "AlMe3", "note": "2p3/2 of Al in AlMe3, bonded to 3 C, and to O of the surface; its sort is unchecked against measurements", "r²SCAN": 75.54, "HSE06": 75.44, "PBEsol": 75.47}], "agreement": {"margin": 0.1, "all methods": {"on_each_member's_sign": {"agree": 3, "disagree": 0}, "on_each_pair's_order": {"agree": 3, "disagree": 0}}, "HSE06 against r²SCAN": {"on_each_member's_sign": {"agree": 3, "disagree": 0}, "on_each_pair's_order": {"agree": 3, "disagree": 0}, "mean_difference": -0.103, "mean_absolute_difference_as_percent_of_the_mean_size": 0.1, "mean_absolute_difference_in_changes_between_members_as_percent_of_their_mean_size": 1.7}, "PBEsol against r²SCAN": {"on_each_member's_sign": {"agree": 3, "disagree": 0}, "on_each_pair's_order": {"agree": 3, "disagree": 0}, "mean_difference": -0.15, "mean_absolute_difference_as_percent_of_the_mean_size": 0.2, "mean_absolute_difference_in_changes_between_members_as_percent_of_their_mean_size": 11.6}}}, {"quantity": "shift of the named atom's line from the free molecule's, in eV", "methods_and_checks": ["Plane-wave PAW DFT in VASP 6.6.1, as the difference of total energies with and without a core hole, corrected on a surface for the hole's periodic images. Each functional takes the same structure, which r²SCAN+rVV10 in our DFT code relaxed, mostly from a learned potential's proposal. Each element's binding energies are tied to one measured line, so the functionals' agreement on their size shows little, and it's their changes between members that test them. The runs have a frozen core, and on our test molecules r²SCAN's 2p shifts of Al, Si, P and S were on average 6 to 7% larger than all-electron PySCF's, by up to 0.6 eV, and some metals' were off by as large a share or more. A small shift whose initial- and final-state parts nearly cancel can be off by a larger one. A member with unlike atoms of an element gives the sort that its note names. Unless the quantity names an element, that atom can be of another element from one member to the next, as the one that binds comes first. Outside metals each face has its own zero, its vacuum level, so a change of binding energy between faces includes that of their potentials, and spectra wouldn't show it as it stands. Members can differ in their site and coverage, and their own records have the known errors."], "members": [{"member": "AlCl3", "note": "2p3/2 of Al in AlCl3, bonded to 3 Cl, and to 3 O of the surface; counted from free AlCl3's Al bonded to 3 Cl; its sort is unchecked against measurements", "r²SCAN": -5.37, "HSE06": -5.48, "PBEsol": -5.41}, {"member": "AlMe2Cl", "note": "2p3/2 of Al in AlMe2Cl, bonded to 2 C and Cl, and to O of the surface; counted from free AlMe2Cl's Al bonded to 2 C and Cl; its sort is unchecked against measurements", "r²SCAN": -3.95, "HSE06": -4.03, "PBEsol": -3.98}, {"member": "AlMe3", "note": "2p3/2 of Al in AlMe3, bonded to 3 C, and to O of the surface; counted from free AlMe3's Al bonded to 3 C; its sort is unchecked against measurements", "r²SCAN": -3.8, "HSE06": -3.87, "PBEsol": -3.85}], "agreement": {"margin": 0.1, "all methods": {"on_each_member's_sign": {"agree": 3, "disagree": 0}, "on_each_pair's_order": {"agree": 3, "disagree": 0}}, "HSE06 against r²SCAN": {"on_each_member's_sign": {"agree": 3, "disagree": 0}, "on_each_pair's_order": {"agree": 3, "disagree": 0}, "mean_difference": -0.0867, "mean_absolute_difference_as_percent_of_the_mean_size": 2.0, "mean_absolute_difference_in_changes_between_members_as_percent_of_their_mean_size": 2.5}, "PBEsol against r²SCAN": {"on_each_member's_sign": {"agree": 3, "disagree": 0}, "on_each_pair's_order": {"agree": 3, "disagree": 0}, "mean_difference": -0.04, "mean_absolute_difference_as_percent_of_the_mean_size": 0.9, "mean_absolute_difference_in_changes_between_members_as_percent_of_their_mean_size": 1.3}}}, {"quantity": "Cl 2p3/2 binding energy from the clean face's vacuum level, in eV", "methods_and_checks": ["Plane-wave PAW DFT in VASP 6.6.1, as the difference of total energies with and without a core hole, corrected on a surface for the hole's periodic images. Each functional takes the same structure, which r²SCAN+rVV10 in our DFT code relaxed, mostly from a learned potential's proposal. Each element's binding energies are tied to one measured line, so the functionals' agreement on their size shows little, and it's their changes between members that test them. The runs have a frozen core, and on our test molecules r²SCAN's 2p shifts of Al, Si, P and S were on average 6 to 7% larger than all-electron PySCF's, by up to 0.6 eV, and some metals' were off by as large a share or more. A small shift whose initial- and final-state parts nearly cancel can be off by a larger one. A member with unlike atoms of an element gives the sort that its note names. Unless the quantity names an element, that atom can be of another element from one member to the next, as the one that binds comes first. Outside metals each face has its own zero, its vacuum level, so a change of binding energy between faces includes that of their potentials, and spectra wouldn't show it as it stands. Members can differ in their site and coverage, and their own records have the known errors."], "members": [{"member": "AlCl3", "note": "2p3/2 of Cl in AlCl3, bonded to Al; its sort is unchecked against measurements", "r²SCAN": 200.51, "HSE06": 200.42, "PBEsol": 200.63}, {"member": "AlMe2Cl", "note": "2p3/2 of Cl in AlMe2Cl, bonded to Al; its sort is unchecked against measurements", "r²SCAN": 201.8, "HSE06": 201.73, "PBEsol": 201.85}], "agreement": {"margin": 0.1, "all methods": {"on_each_member's_sign": {"agree": 2, "disagree": 0}, "on_each_pair's_order": {"agree": 1, "disagree": 0}}, "HSE06 against r²SCAN": {"on_each_member's_sign": {"agree": 2, "disagree": 0}, "on_each_pair's_order": {"agree": 1, "disagree": 0}, "mean_difference": -0.08, "mean_absolute_difference_as_percent_of_the_mean_size": 0.0, "mean_absolute_difference_in_changes_between_members_as_percent_of_their_mean_size": 1.6}, "PBEsol against r²SCAN": {"on_each_member's_sign": {"agree": 2, "disagree": 0}, "on_each_pair's_order": {"agree": 1, "disagree": 0}, "mean_difference": 0.085, "mean_absolute_difference_as_percent_of_the_mean_size": 0.0, "mean_absolute_difference_in_changes_between_members_as_percent_of_their_mean_size": 5.4}}}, {"quantity": "shift from the substrate's own line, of a surface atom that the species has changed, in eV", "methods_and_checks": ["Plane-wave PAW DFT in VASP 6.6.1, as the difference of total energies with and without a core hole, corrected on a surface for the hole's periodic images. Each functional takes the same structure, which r²SCAN+rVV10 in our DFT code relaxed, mostly from a learned potential's proposal. Each element's binding energies are tied to one measured line, so the functionals' agreement on their size shows little, and it's their changes between members that test them. The runs have a frozen core, and on our test molecules r²SCAN's 2p shifts of Al, Si, P and S were on average 6 to 7% larger than all-electron PySCF's, by up to 0.6 eV, and some metals' were off by as large a share or more. A small shift whose initial- and final-state parts nearly cancel can be off by a larger one. A member with unlike atoms of an element gives the sort that its note names. Unless the quantity names an element, that atom can be of another element from one member to the next, as the one that binds comes first. Outside metals each face has its own zero, its vacuum level, so a change of binding energy between faces includes that of their potentials, and spectra wouldn't show it as it stands. Members can differ in their site and coverage, and their own records have the known errors."], "members": [{"member": "AlCl3", "note": "1s of surface O bonded to H and 3 Mg, and to Al of the species; its sort is unchecked against measurements", "r²SCAN": 2.42, "HSE06": 2.44, "PBEsol": 2.25}, {"member": "AlMe2Cl", "note": "1s of surface O bonded to H and 3 Mg, and to Al of the species; its sort is unchecked against measurements", "r²SCAN": 2.82, "HSE06": 2.85, "PBEsol": 2.6}, {"member": "AlMe3", "note": "1s of surface O bonded to H and 3 Mg, and to Al of the species; its sort is unchecked against measurements", "r²SCAN": 2.58, "HSE06": 2.61, "PBEsol": 2.37}], "agreement": {"margin": 0.1, "all methods": {"on_each_member's_sign": {"agree": 3, "disagree": 0}, "on_each_pair's_order": {"agree": 3, "disagree": 0}}, "HSE06 against r²SCAN": {"on_each_member's_sign": {"agree": 3, "disagree": 0}, "on_each_pair's_order": {"agree": 3, "disagree": 0}, "mean_difference": 0.0267, "mean_absolute_difference_as_percent_of_the_mean_size": 1.0, "mean_absolute_difference_in_changes_between_members_as_percent_of_their_mean_size": 2.5}, "PBEsol against r²SCAN": {"on_each_member's_sign": {"agree": 3, "disagree": 0}, "on_each_pair's_order": {"agree": 3, "disagree": 0}, "mean_difference": -0.2, "mean_absolute_difference_as_percent_of_the_mean_size": 7.7, "mean_absolute_difference_in_changes_between_members_as_percent_of_their_mean_size": 12.5}}}, {"quantity": "C 1s binding energy from the clean face's vacuum level, in eV", "methods_and_checks": ["Plane-wave PAW DFT in VASP 6.6.1, as the difference of total energies with and without a core hole, corrected on a surface for the hole's periodic images. Each functional takes the same structure, which r²SCAN+rVV10 in our DFT code relaxed, mostly from a learned potential's proposal. Each element's binding energies are tied to one measured line, so the functionals' agreement on their size shows little, and it's their changes between members that test them. The runs have a frozen core, and on our test molecules r²SCAN's 2p shifts of Al, Si, P and S were on average 6 to 7% larger than all-electron PySCF's, by up to 0.6 eV, and some metals' were off by as large a share or more. A small shift whose initial- and final-state parts nearly cancel can be off by a larger one. A member with unlike atoms of an element gives the sort that its note names. Unless the quantity names an element, that atom can be of another element from one member to the next, as the one that binds comes first. Outside metals each face has its own zero, its vacuum level, so a change of binding energy between faces includes that of their potentials, and spectra wouldn't show it as it stands. Members can differ in their site and coverage, and their own records have the known errors."], "members": [{"member": "AlMe2Cl", "note": "1s of C in AlMe2Cl, bonded to 3 H and Al; its sort is unchecked against measurements", "r²SCAN": 286.54, "HSE06": 286.53, "PBEsol": 286.64}, {"member": "AlMe3", "note": "1s of C in AlMe3, bonded to 3 H and Al; its sort is unchecked against measurements", "r²SCAN": 286.38, "HSE06": 286.37, "PBEsol": 286.48}], "agreement": {"margin": 0.1, "all methods": {"on_each_member's_sign": {"agree": 2, "disagree": 0}, "on_each_pair's_order": {"agree": 1, "disagree": 0}}, "HSE06 against r²SCAN": {"on_each_member's_sign": {"agree": 2, "disagree": 0}, "on_each_pair's_order": {"agree": 1, "disagree": 0}, "mean_difference": -0.01, "mean_absolute_difference_as_percent_of_the_mean_size": 0.0, "mean_absolute_difference_in_changes_between_members_as_percent_of_their_mean_size": 0.0}, "PBEsol against r²SCAN": {"on_each_member's_sign": {"agree": 2, "disagree": 0}, "on_each_pair's_order": {"agree": 1, "disagree": 0}, "mean_difference": 0.1, "mean_absolute_difference_as_percent_of_the_mean_size": 0.0, "mean_absolute_difference_in_changes_between_members_as_percent_of_their_mean_size": 0.0}}}]}